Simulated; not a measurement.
{"formula": "WMo3Se2S6", "space_group": "P3m1", "property": "piezoelectric response", "method": {"name": "r²SCAN+rVV10, from the Berry phases and stresses of strained cells, the Born charges and the vibrations at Γ, at 0 K, with the response to a field in r²SCAN", "program": "dft", "known_error": "In our tests of r²SCAN on three crystals like wurtzite, d₃₃ was 2 to 20% from the measured one, and a soft crystal's coefficients, or those whose electrons' and atoms' parts largely cancel, can be much further off."}, "notes": ["The coefficients are the independent ones of one domain, in Voigt's notation, with x along a and y in the plane of a and b. e is for a held strain, and d for a free crystal. Both change sign in the inverted crystal.", "The values leave out spin–orbit coupling."], "caution": "Some of these results are doubtful; see the notes after them.", "structure": {"cell": {"a": 3.203, "c": 25.244}, "sites": [["W", "1a", 0, 0, 0], ["Mo", "1a", 0, 0, 0.4912], ["Mo", "1b", "1/3", "2/3", 0.2458], ["Mo", "1b", "1/3", "2/3", 0.7452], ["Se", "1a", 0, 0, 0.6781], ["Se", "1a", 0, 0, 0.8123], ["S", "1a", 0, 0, 0.1846], ["S", "1a", 0, 0, 0.3071], ["S", "1b", "1/3", "2/3", 0.0615], ["S", "1b", "1/3", "2/3", 0.4299], ["S", "1b", "1/3", "2/3", 0.5524], ["S", "1b", "1/3", "2/3", 0.9385]], "relaxed_in": "r²SCAN+rVV10", "starting_structure": "a calculated one from the Alexandria database"}, "values": {"largest_longitudinal_e_C_per_m2": 0.05, "largest_longitudinal_d_pC_per_N": 0.3, "largest_shear_d_pC_per_N": 0.5, "size_of_hydrostatic_d_pC_per_N": 0.1, "largest_longitudinal_g_mV_m_per_N": 2.1, "largest_thickness_coupling_k2_percent": 0.0, "largest_shear_thickness_coupling_k2_percent": 0.0, "largest_clamped_film_e31f_C_per_m2": 0.06, "largest_harvesting_figure_GPa": 0.03, "e_C_per_m2": {"e15": 0.0, "e22": 0.05, "e31": 0.0, "e33": 0.0}, "d_pC_per_N": {"d15": -0.1, "d22": 0.3, "d31": 0.0, "d33": -0.1}, "elastic_constants_GPa": {"C11": 226, "C12": 56.2, "C13": 10.7, "C33": 48.5, "C44": 15.5, "C14": 0.0}}, "ground_state": {"method": "r²SCAN+rVV10", "program": "dft", "energy_above_hull_meV_per_atom": 10, "magnetic_order": "none"}, "notes_on_the_results": {"notes": ["The longitudinal e is largest in size along (x, y, z) = (0.00, −1.00, 0.01), at −0.05 C/m². Of that, −0.01 comes from the electrons with the atoms held, and −0.04 from the atoms' shifts.", "A plate's most nearly longitudinal thickness vibration has a coupling k² of under 0.1%, however the plate is cut. A shear thickness vibration's k² is under 0.1% in any cut.", "In a film that its substrate holds in the plane, the transverse coefficient e₃₁,f, which is the charge on its faces for a stretch in the plane, is up to 0.06 C/m² in size, with the film's normal along (x, y, z) = (0.00, −1.00, 0.00). With that normal, e₃₁,f is +0.06 C/m² for a stretch along (x, y, z) = (1.00, 0.00, 0.00), against 0.00 for one across that. Of the +0.06, +0.01 comes from the electrons with the atoms held, and +0.05 from the atoms' shifts. The harvesting figure e₃₁,f²/ε is under 0.1 GPa.", "In size, the largest longitudinal d is 0.3 pC/N, along (x, y, z) = (0.00, −1.00, 0.07). The largest voltage coefficient g of a plate with electrodes on its faces, which is d over the free crystal's permittivity, both along its normal, is 2.1 mV m/N, along (x, y, z) = (0.00, −0.99, 0.11). The largest shear coefficient of any cut is 0.5 pC/N in size, with the field along a, and the shear in a plane that contains the field. The hydrostatic coefficient, which is the polarisation that an equal pressure on all sides gives, is 0.1 pC/N in size. For a field along the polar axis, in whichever sense gives the larger result, the least of the three principal strain coefficients is 0.0 pC/N. That is no further from zero than its error of 0.8 pC/N, so its sign isn't settled.", "No total e here reaches 0.1 C/m², and two programs' values can differ by 0.02 C/m², so e and the figures that follow from it are rough.", "The lowest vibration at Γ, at 19 cm⁻¹, is too near zero to tell whether the crystal would distort.", "The remaining notes are on the crystal's structure and ground state.", "At its size, the gap in r²SCAN+rVV10 is typically 20 to 40% too narrow, by our tests, and can be under half the real one."]}, "run_times": {"this_property": ["r²SCAN+rVV10 finite-difference Γ-point phonons with their ground state (12 atoms, 144 k-points): 2.5 min on 16 vCPUs (Intel Xeon).", "r²SCAN DFPT permittivity and Born charges with their ground state (12 atoms, 144 k-points, further k-points of its own for the field's response): 51 s on 16 vCPUs (Intel Xeon).", "r²SCAN+rVV10 single point with Berry-phase polarisation, 5 runs (12 atoms, 392 k-points): 14 to 29 s each on 16 vCPUs (Intel Xeon), summing to 1.9 min.", "Together these used 83 vCPU-minutes."]}}